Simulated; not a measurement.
{"conductor": "NiSi (MnP type)", "space_group": "Pnma", "boundary": "(111) twin boundary", "disorientation_deg": 83, "guest": "Cl in place of Ni", "series": ["The resistance that guests add to the (111) twin boundary of NiSi (MnP type)", "The resistance that Cl adds to conductors' grain boundaries"], "method": "Landauer transmission at zero bias between two semi-infinite perfect crystals, from plane-wave PAW DFT in our DFT code, in r²SCAN, PBEsol and LAK (the meta-GGA of Lebeda, Aschebrock and Kümmel), all on one structure. The junction's potential comes from a slab of 160 atoms, with about 15 Å or more of each crystal, k-points that span 38 Å or more, a Gaussian smearing of 0.1 eV and no search for lower electronic states. Each crystal's potential comes from a bulk run of its own. The plane waves fade out smoothly around 480 eV in r²SCAN, 390 eV in PBEsol and 570 eV in LAK. The conductance per area, G, is averaged over the electrons' energies at 300 K, with the atoms at rest, and is summed over 683 inequivalent k-points in r²SCAN, which the program refined. With G₁ and G₂ the perfect crystals' ballistic conductances, the specific resistance is 1/G − (1/G₁ + 1/G₂)/2, a formula that takes the arriving electrons' directions to be randomised. 1 fΩ m² is 10⁻¹⁵ Ω m². Those sizes and methods are of the cell with 2.63 guests per nm². The clean boundary has the same cutoffs, in its own repeat.", "structure_found_by": "The clean boundary is flat, ordered and at 0 K. 1,863 trials on interatomic potentials, ranked by the learned potential PET-MAD, proposed its forms, at the crystal's own composition. r²SCAN relaxed the best in a periodic bicrystal, whose boundaries are about 13 Å apart, and this is the lowest that ended soundly, or the simplest that ties with it. It was then set between two perfect crystals at r²SCAN's lattice, which were held at the offset of that bicrystal's grains, and r²SCAN relaxed the 20 Å between them again, in a slab with about 7 Å or more of each. At 0.88 guests per nm², a learned potential proposed the guest's sites, r²SCAN relaxed 6 of them, and the lowest sound one was taken. Each denser cell starts from that site in a smaller repeat, with no new search, so it needn't be the lowest form at its coverage, and whether it would form wasn't calculated. Every cell was relaxed as a bicrystal with guests at one of its two boundaries, whose grains could part and slide, and then between perfect crystals as the clean one was. The guests are an ordered array, and not a random one. The dilute guest had no moment over 0.1 μB, so no cell has spin.", "tests": "On 15 ordered grain boundaries in 11 conductors, 25 Å of each crystal in the slab changed the resistance by at most 0.5%. Relaxing a region about 10 Å thicker around each of those boundaries changed its resistance by at most 2%. As a second code, SIESTA with TBtrans repeated 200 of our smaller ordered boundaries in PBEsol, on the same structures and by the same formula. Of those, 95 had a guest, and 183 were drawn at random. It gave no result on 2 more. Our DFT code's whole resistance differed from SIESTA's by a median 1.3%, and by at most 20%. In seven null tests, in which the guest was the host's own atom in a shaken supercell, the resistance came within 1.5% of the clean boundary's, and our margin for a real change is twice that. Without the refined run, what the guests add in the main method moved by a median 0.2% of the clean boundary's resistance, and by at most 3%, in 51 cells of 19 cases. A null test at copper's coherent twin was then 3.6% off, so without that run the margin is 7% at a boundary that reflects under a tenth.", "lab_check": "We found no usable measurement of what a known amount of an impurity adds to a boundary's resistance. On elemental metals' clean boundaries this method missed its lab check, as in earlier studies, since real polycrystals resisted up to several times as much.", "the_dilute_site": {"about": "In r²SCAN, PBEsol and RPBE, on r²SCAN's structures, scaled to each method's lattice, at a fixed length and at 0 K. A negative energy favours the boundary over the guest's lowest such site in the bulk. In 20 tests, twice the area moved such an energy by about 0.04 eV on average (3 to 6% of the mean size), and by 0.2 eV at most. The lab check above isn't of these energies.", "sort": "in place of Ni", "distance_from_the_boundary's_plane_A": 0.0}, "by_coverage": [{"guests_per_nm2": 0.88, "guests'_spacing_along_their_rows_and_between_those_A": [10.1, 11.3], "doubts": ["Some of these results are doubtful; see the notes after them."], "results": {"r²SCAN": {"specific_resistance_fOhm_m2": 1.6, "conductance_per_fOhm_m2": 0.3088, "perfect_crystal's_ballistic_conductance_per_fOhm_m2": 0.612, "percent_of_channels_reflected": 49.6, "program's_estimate_of_the_k_sum's_error_in_the_conductance_percent": 0.7}, "PBEsol": {"specific_resistance_fOhm_m2": 1.52, "conductance_per_fOhm_m2": 0.3197, "perfect_crystal's_ballistic_conductance_per_fOhm_m2": 0.621, "percent_of_channels_reflected": 48.6, "program's_estimate_of_the_k_sum's_error_in_the_conductance_percent": 0.6}, "LAK": {"specific_resistance_fOhm_m2": 1.67, "conductance_per_fOhm_m2": 0.3015, "perfect_crystal's_ballistic_conductance_per_fOhm_m2": 0.607, "percent_of_channels_reflected": 50.3, "program's_estimate_of_the_k_sum's_error_in_the_conductance_percent": 0.7}}, "clean_boundary's_specific_resistance_fOhm_m2": {"r²SCAN": 1.55, "PBEsol": 1.47, "LAK": 1.63}, "added_resistance_fOhm_m2": {"r²SCAN": 0.05, "PBEsol": 0.05, "LAK": 0.04}, "added_as_percent_of_the_clean": {"r²SCAN": 3, "PBEsol": 3, "LAK": 3}, "agreement": "The change is within our margin of 3% in some of the methods.", "in_r²SCAN": {"guest's_neighbours_within_1.25_times_its_shortest_bonds_A": {"Ni": [2.29, 2.29], "Si": [2.31, 2.31, 2.81, 2.81]}, "widening_over_the_clean_boundary_A": 0.11, "grains'_slide_from_the_start_A": 0.0, "largest_change_in_a_distance_under_3.5_A_from_the_start_A": 0.05, "guest's_Bader_charge_e": "left out, as the program doubted its basins"}, "notes_on_the_results": {"doubts": ["In r²SCAN and PBEsol and LAK this cell or the clean one lacks the second, refined self-consistent run, so their difference is less sure."]}}, {"guests_per_nm2": 2.63, "guests'_spacing_along_their_rows_and_between_those_A": [6.1, 6.2], "doubts": ["Some of these results are doubtful; see the notes after them."], "results": {"r²SCAN": {"specific_resistance_fOhm_m2": 1.96, "conductance_per_fOhm_m2": 0.2781, "perfect_crystal's_ballistic_conductance_per_fOhm_m2": 0.612, "percent_of_channels_reflected": 54.6, "program's_estimate_of_the_k_sum's_error_in_the_conductance_percent": 0.7}, "PBEsol": {"specific_resistance_fOhm_m2": 1.85, "conductance_per_fOhm_m2": 0.289, "perfect_crystal's_ballistic_conductance_per_fOhm_m2": 0.621, "percent_of_channels_reflected": 53.4, "program's_estimate_of_the_k_sum's_error_in_the_conductance_percent": 0.7}, "LAK": {"specific_resistance_fOhm_m2": 2.03, "conductance_per_fOhm_m2": 0.2716, "perfect_crystal's_ballistic_conductance_per_fOhm_m2": 0.607, "percent_of_channels_reflected": 55.3, "program's_estimate_of_the_k_sum's_error_in_the_conductance_percent": 0.7}}, "clean_boundary's_specific_resistance_fOhm_m2": {"r²SCAN": 1.55, "PBEsol": 1.47, "LAK": 1.63}, "added_resistance_fOhm_m2": {"r²SCAN": 0.41, "PBEsol": 0.38, "LAK": 0.41}, "added_as_percent_of_the_clean": {"r²SCAN": 26, "PBEsol": 26, "LAK": 25}, "agreement": "All 3 methods with a value have it raise the resistance, by 25% to 26%.", "in_r²SCAN": {"guest's_neighbours_within_1.25_times_its_shortest_bonds_A": {"Si": [2.31, 2.31, 2.83, 2.83], "Ni": [2.32, 2.32]}, "widening_over_the_clean_boundary_A": 0.38, "grains'_slide_from_the_start_A": 0.01, "largest_change_in_a_distance_under_3.5_A_from_the_start_A": 0.48, "guest's_Bader_charge_e": -0.83}, "notes_on_the_results": {"doubts": ["In r²SCAN and PBEsol and LAK this cell or the clean one lacks the second, refined self-consistent run, so their difference is less sure."]}}], "the_boundary": {"about": "In r²SCAN, for the clean boundary in the periodic bicrystal. A bond joins unlike atoms within 2.94 Å. An atom is disturbed if its neighbours lie, as a root mean square, over a tenth of the shortest bond from their places in either grain.", "lattice_constants_A": [5.111, 3.345, 5.569], "energy_J_m2": 0.748, "excess_volume_A3_per_A2": 0.21, "repeat's_area_A2": 38.1, "the_boundary's_plane_is": "a mirror", "disturbed_atoms_per_nm2": 36.8, "net_bonds_missing_per_nm2": 10.5, "shortest_distances_A": {"bicrystal": {"Ni–Ni": 2.59, "Ni–Si": 2.23, "Si–Si": 2.27}, "bulk": {"Ni–Ni": 2.64, "Ni–Si": 2.26, "Si–Si": 2.65}}}, "structure_at_2.63_guests_per_nm2": {"guest's_place_among_the_atoms_between_counted_from_0": 32, "repeat_in_the_plane_A": [[6.1081, 0.0, 0.0], [-1.8314, 6.2326, 0.0]], "lower_crystal": {"fills_the_heights_below_A": 2.605, "vectors_A": [[6.1081, 0.0, 0.0], [-1.8314, 6.2326, 0.0], [-1.8314, 1.2567, 2.5006]], "atoms_A": [["Ni", 1.715, 2.511, 7.473], ["Ni", 2.872, 6.236, 8.685], ["Ni", 5.01, 6.256, 10.24], ["Ni", 3.853, 2.531, 9.029], ["Si", 2.447, 5.739, 6.386], ["Si", 2.14, 4.058, 9.243], ["Si", 4.278, 3.028, 11.327], ["Si", 4.585, 4.709, 8.47]]}, "atoms_between_A": [["Ni", 4.398, 2.482, 2.738], ["Si", 2.138, 2.188, 3.469], ["Ni", 0.426, 3.715, 3.689], ["Si", 1.833, 5.483, 3.82], ["Si", 4.28, 4.477, 3.883], ["Ni", 1.408, 0.011, 4.028], ["Si", -0.307, 1.536, 4.249], ["Ni", 3.547, 1.246, 4.97], ["Ni", 2.568, 3.734, 5.237], ["Si", 0.307, 3.435, 5.97], ["Ni", -1.401, 4.966, 6.191], ["Si", 1.832, 0.501, 6.317], ["Si", 2.455, 5.732, 6.38], ["Ni", 5.684, 1.27, 6.545], ["Si", 3.97, 2.795, 6.743], ["Ni", 1.709, 2.487, 7.475], ["Ni", 0.734, 4.975, 7.724], ["Si", 4.613, 4.696, 8.511], ["Ni", 4.7, 0.003, 8.669], ["Si", 0.012, 1.747, 8.867], ["Si", 2.422, 0.724, 8.877], ["Ni", 3.832, 2.514, 9.014], ["Si", 2.147, 4.059, 9.197], ["Ni", -0.144, 3.699, 10.069], ["Ni", -1.115, 6.22, 10.277], ["Si", 2.761, 5.947, 10.973], ["Ni", 2.816, 1.144, 11.107], ["Si", 4.405, 2.643, 11.264], ["Ni", 2.133, 3.65, 11.368], ["Si", 0.669, 1.913, 11.596], ["Si", 0.442, 5.237, 11.711], ["Ni", 5.035, 1.134, 12.9], ["Cl", 3.805, 4.16, 12.9], ["Si", 0.441, 5.237, 14.088], ["Si", 0.669, 1.913, 14.204], ["Ni", 2.133, 3.65, 14.431], ["Si", 4.405, 2.643, 14.535], ["Ni", 2.816, 1.144, 14.693], ["Si", 2.761, 5.947, 14.827], ["Ni", -1.115, 6.22, 15.523], ["Ni", -0.144, 3.698, 15.73], ["Si", 2.147, 4.059, 16.602], ["Ni", 3.832, 2.513, 16.785], ["Si", 2.422, 0.724, 16.922], ["Si", 0.012, 1.747, 16.932], ["Ni", 4.7, 0.002, 17.13], ["Si", 4.613, 4.696, 17.289], ["Ni", 0.734, 4.974, 18.076], ["Ni", 1.709, 2.487, 18.324], ["Si", 3.97, 2.795, 19.056], ["Ni", 5.684, 1.27, 19.254], ["Si", 2.455, 5.732, 19.419], ["Si", 1.832, 0.501, 19.482], ["Ni", -1.401, 4.966, 19.608], ["Si", 0.307, 3.435, 19.829], ["Ni", 2.568, 3.734, 20.562], ["Ni", 3.547, 1.246, 20.829], ["Si", -0.307, 1.536, 21.551], ["Ni", 1.408, 0.01, 21.771], ["Si", 4.28, 4.477, 21.917], ["Si", 1.833, 5.483, 21.979], ["Ni", 0.426, 3.715, 22.111], ["Si", 2.138, 2.187, 22.33], ["Ni", 4.398, 2.481, 23.062]], "upper_crystal": {"fills_the_heights_above_A": 23.194, "vectors_A": [[-6.1081, 0.0, 0.0], [1.8314, -6.2326, 0.0], [1.8314, -1.2567, 2.5006]], "atoms_A": [["Ni", 5.01, 6.256, 15.559], ["Ni", 3.853, 2.531, 16.771], ["Ni", 1.715, 2.51, 18.327], ["Ni", 2.872, 6.236, 17.115], ["Si", 4.278, 3.028, 14.472], ["Si", 4.585, 4.708, 17.329], ["Si", 2.447, 5.738, 19.413], ["Si", 2.14, 4.058, 16.556]]}}, "run_times": ["r²SCAN relaxation between two leads, in our DFT code (110 atoms): 18 s on one H200.", "r²SCAN relaxation of a bicrystal and its third vector, in our DFT code, 4 runs (80 to 240 atoms): 52 to 390 s each on 32 vCPUs (AMD EPYC, AMD EPYC 9755, Intel Xeon).", "r²SCAN relaxation between two leads, in our DFT code, 2 runs (110 to 330 atoms): 264 to 1,556 s each on 32 vCPUs (AMD EPYC 9755, Intel Xeon).", "r²SCAN transmission in our DFT code (480 atoms): 653 s on one H100.", "PBEsol transmission in our DFT code (480 atoms): 442 s on one H100.", "LAK transmission in our DFT code (480 atoms): 1,921 s on one H100.", "r²SCAN transmission in our DFT code, 2 runs (160 atoms): 1,984 to 3,095 s each on 32 vCPUs (AMD EPYC 9755).", "PBEsol transmission in our DFT code, 2 runs (160 atoms): 1,015 to 2,910 s each on 32 vCPUs (AMD EPYC 9755, Intel Xeon).", "LAK transmission in our DFT code, 2 runs (160 atoms): 3,006 to 3,777 s each on 32 vCPUs (AMD EPYC 9755)."]}